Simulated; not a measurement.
{"formula": "Na2Tl3OsO6", "space_group": "C2/m", "property": "magnetic ground state among collinear orders", "method": {"name": "r²SCAN", "program": "dft", "known_error": "On oxides and halides that come out as metals without a U in our tests, it told rightly whether a magnet has a net moment or is an antiferromagnet in 25 of 44, and gave moments to 32 of 38 that have no magnetic order. Its competing phases and elements may have used any of our builds. Put on one zero, their energies agreed within 0.13 meV per atom in nine of ten, but about one magnetic run in fifty ended in another state."}, "notes": ["The moments are spins alone, and a site's is that within a sphere whose radius is about 0.4 of its atom's shortest bond. That holds only a third to three quarters of a 4d or 5d ion's spin.", "The values with spin–orbit coupling rest on a further run, with no atom moved and the spins started along c. All the others leave it out.", "The polarisation is averaged over about 0.1 eV.", "Without a U, r²SCAN can turn an insulating oxide or halide with moments into a metal.", "The magnetic orders were compared without spin–orbit coupling, which is strong on Os, and can change which is lowest.", "r²SCAN can give a metal moments that are too large, or that the real one lacks, and can choose the wrong order."], "caution": "Some of these results are doubtful; see the notes after them.", "structure": {"cell": {"a": 5.913, "b": 10.32, "c": 6.186, "beta": 105.23}, "sites": [["Na", "4g", 0, 0.1683, 0], ["Tl", "2c", 0, 0, 0.5], ["Tl", "4h", 0, 0.3309, 0.5], ["Os", "2b", 0, 0.5, 0], ["O", "4i", 0.3081, 0, 0.2146], ["O", "8j", 0.1915, 0.371, 0.1703]], "relaxed_in": "r²SCAN", "starting_structure": "a calculated one from the Alexandria database"}, "values": {"magnetic_order": "ferromagnetic", "kind_of_order_is_decided_in_this_method": true, "net_moment_μB_per_formula_unit": 1.0, "magnetisation_T": 0.064, "site_moments_μB": {"Os": 0.47}, "spin_polarisation_at_fermi_level_percent": 99, "whole_band_gap_of_the_insulating_spin_eV": 0.67, "with_spin_orbit": {"sizes_of_spin_moments_μB": {"Os": 0.43}, "net_spin_moment_μB_per_formula_unit": 0.93}, "without_it_on_the_same_k_points": {"sizes_of_spin_moments_μB": {"Os": 0.47}, "net_spin_moment_μB_per_formula_unit": 1.0}, "list_of_orders": [{"order": "parallel spins", "energy_meV_per_magnetic_atom": 0}, {"order": "spins opposed in all of the Os–Os pairs at 5.91 Å, half at 5.95 Å and none at 6.19 Å", "energy_meV_per_magnetic_atom": 8.7}, {"order": "spins opposed in none of the Os–Os pairs at 5.91 Å, half at 5.95 Å and none at 6.19 Å", "energy_meV_per_magnetic_atom": 15.5}, {"order": "spins opposed in none of the Os–Os pairs at 5.91 Å, all at 5.95 Å and none at 6.19 Å", "energy_meV_per_magnetic_atom": 18.6}]}, "ground_state": {"method": "r²SCAN", "program": "dft", "energy_above_hull_meV_per_atom": 13}, "notes_on_the_results": {"notes": ["By their coarse meshes of k-points, the list's energies can be several meV off.", "This is the lowest state found from eight collinear starts. The list's distances and energies, per Os, are from rougher runs with fewer k-points, on the structure relaxed from parallel spins. With the full k-points, and relaxed only where that promised a gain, the best other state lies 8.3 meV per Os higher. The list leaves out further states, from +48 up.", "It is a half-metal, with its gap in the minority spin."]}}